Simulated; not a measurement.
{"step": "CH3CHCH* → CH3CCH* + H*", "face": "RuAl(110)", "about": "Part of a network of reactions for the thermal atomic layer deposition of RuAl on itself. The slab was cut from the crystal at rev-vdW-DF2's lattice (a = 2.993 Å), and is 6.3 Å thick, with its lowest 50% of atoms held and Al and Ru outermost. In rev-vdW-DF2 its surface energy is 42% above that of the lowest face that was tried, (100), at chemical potentials midway between those of the film's equilibria with its two neighbouring solids. In rev-vdW-DF2's tests of this slab with Cl, CO and an adatom, a finer k-mesh than the energies' moved an energy of adsorption by up to 0.007 eV (0.4%), a wider cell (where the site was the same) by 0.01 eV (0.6%), and more held layers by 0.05 eV (2.7%), where the percentages are of those energies' mean size. The clean slab has no moment in rev-vdW-DF2, but r²SCAN+rVV10 has a magnetic state that is 1 meV an atom lower, which isn't used.", "method": "Plane-wave PAW DFT in our DFT code. rev-vdW-DF2 made the structures and vibrations, from starts that learned potentials proposed, and r²SCAN+rVV10, optB88-vdW and RPBE are single points on those structures. optB88-vdW is close kin to rev-vdW-DF2, so their agreement shows little, and RPBE has no dispersion, so it binds large fragments too weakly. A star marks what is adsorbed. Each fragment is alone in its cell on a clean face, where a film that grows is crowded and rough. Energies are electronic, with no zero-point energy unless they say so. The slab is Al32Ru32, with its lowest 32 atoms held, in a cell of 1.01 nm² by 22.5 Å, with a dipole correction. Its k-mesh is 2×2 shifted for structures and 3×3 for energies, which are extrapolated from a Gaussian smearing of 0.2 eV. Each energy had a search for lower electronic states. rev-vdW-DF2's also tested for a magnet, and the other methods have spin only where it found one. Wavenumbers are with the slab held still, so by the reduced mass the stretch of a bond to one of its atoms is too low, by up to about half where that atom is much the lighter. Reactants and products are each at their lowest found, and apart, from runs that aren't among those timed here. Atoms count as bonded within 1.22 times the sum of their covalent radii plus 0.1 Å, and hollows of different stacking aren't told apart.", "search": "The learned potential PET-MAD began 18 scans and 40 guesses with the bonds half made, and refined the lowest, which it also tried at 24 other places. Another learned potential climbed from 32 copies of the lowest tops. DFT tried 2 of the lowest paths, and a lower one may exist. Moves between sites and conformers are taken to be faster than the step. One calculator jumped between all these structures, which is the likely cause of any warning on its trajectory's energy.", "known_errors": ["Against 15 barriers of small molecules on Ru, Rh, Ir and NiAl, derived from measurements (three are those of functionals that match molecular beams, one of them RPBE), the mean absolute error was 0.41 eV (46% of the mean size) in rev-vdW-DF2, 0.50 (55%) in r²SCAN+rVV10, 0.35 (39%) in optB88-vdW and 0.16 (18%) in RPBE. On average rev-vdW-DF2 put the 7 from the gas 0.56 eV (77%) too low, the 5 splittings on the surface 0.29 eV (31%) too low and the 3 recombinations 0.28 eV (22%) too high. In rev-vdW-DF2, 29 differences between them of over 0.2 eV (0.87 on average) were 58% off, and 86% had the right sign. So rev-vdW-DF2 missed our pass mark (0.2 eV and 25%, with differences under 50% off and 85% right in sign). RPBE met it. Trends between faces are barely tested. No measured case had a halogen, a precursor or a large ligand, or was on Mo or a silicide.", "A random 162 steps were searched again on PET-MAD alone, about three times as hard and from another seed. In rev-vdW-DF2 its top was over 0.1 eV lower (about 14% of a typical barrier) in 24, and that much higher in 11. Only 10 of the lower ones were converged saddles that lead to the products, and those were at most 0.5 eV lower.", "As a test of the program alone, VASP made r²SCAN+rVV10 single points on the same structures for 1099 steps of smaller fragments without spin. Its barriers differed from our DFT code's by a mean 0.004 eV (0.6% of their mean size), and by at most 0.03."], "outcome": "The top is a saddle that was converged on DFT's forces, with a negative curvature along its mode. DFT relaxations from its two sides gave the structures before and after it. Those could stop at 0.05 eV/Å, so either may be a shelf and no true minimum. The saddle's mode hardly changes the reacting C–H distance, so it's mainly another motion, such as a turn, a slide or an approach to the slab.", "top_above_the_reactants_eV": {"rev-vdW-DF2": 0.42, "r²SCAN+rVV10": 0.34, "optB88-vdW": 0.47, "RPBE": 0.51, "range": "0.17 eV, 39% of their mean size (0.13 eV without RPBE)"}, "reaction_energy_eV": {"rev-vdW-DF2": -0.76, "r²SCAN+rVV10": -0.94, "optB88-vdW": -0.68, "RPBE": -0.58, "range": "0.36 eV, 49% of their mean size (0.26 eV without RPBE)", "signs": "agree"}, "rates": {"about": "By transition-state theory, at kT/h over the highest in free energy of the top and the two sides, with no tunnelling, diffusion or count of equivalent paths. Where two fragments meet, a constant is per site, and is to be multiplied by both coverages. The adsorbate's atoms vibrate harmonically on a rigid slab, with imaginary modes and those under 50 cm⁻¹ raised to that, which understates the entropy of what is loosely bound.", "°C": [200, 300, 400], "forward": {"rev-vdW-DF2_zero_point_change_to_the_top_eV": -0.05, "rev-vdW-DF2_prefactor_over_the_top_at_300_°C_per_s": "2.1e+12", "log10_rate_constant_per_s": {"rev-vdW-DF2": [8.4, 9.1, 9.6], "r²SCAN+rVV10": [9.3, 9.9, 10.2], "optB88-vdW": [7.9, 8.7, 9.3], "RPBE": [7.5, 8.3, 8.9], "range": [1.8, 1.6, 1.3], "range_without_RPBE": [1.4, 1.2, 0.9]}}, "backward": {"rev-vdW-DF2_zero_point_change_to_the_top_eV": 0.07, "rev-vdW-DF2_prefactor_over_the_top_at_300_°C_per_s": "4.2e+12", "log10_rate_constant_per_s": {"rev-vdW-DF2": [-0.7, 1.6, 3.2], "r²SCAN+rVV10": [-1.7, 0.8, 2.6], "optB88-vdW": [-0.4, 1.9, 3.5], "RPBE": [0.2, 2.4, 3.9], "range": [1.9, 1.6, 1.3], "range_without_RPBE": [1.3, 1.1, 0.9]}}}, "in_rev-vdW-DF2": {"apart": {"CH3CHCH*": "C to 1 Al and 2 Ru; C to 1 Ru", "CH3CCH*": "C to 1 Al and 2 Ru (×2)", "H*": "H to 2 Ru"}, "along_the_path": {"before": {"eV_against_the_top_on_the_structures_mesh": -0.4, "parting_C3–H4_Å": 1.1, "bonded": "C to 1 Al and 2 Ru; C to 1 Ru"}, "top": {"eV_against_the_top_on_the_structures_mesh": 0.0, "parting_C3–H4_Å": 1.17, "bonded": "C to 1 Al and 2 Ru (×2)"}, "after": {"eV_against_the_top_on_the_structures_mesh": -1.16, "parting_C3–H4_Å": 3.02, "bonded": "C to 1 Al and 2 Ru (×2); H to 2 Ru"}}, "at_the_top": {"bonds_to_the_slab_Å": {"C1–Al(s)": [2.1], "C1–Ru(s)": [2.11, 2.15], "C3–Ru(s)": [2.21, 2.46], "C3–Al(s)": [2.44]}, "own_bonds_Å": {"C1–H2": 1.1, "C1–C3": 1.43, "C3–H4": 1.17, "C3–C5": 1.52, "C5–H6": 1.1, "C5–H7": 1.1, "C5–H8": 1.1}, "bader_charge_e": -0.92, "bader_charges_e": {"C1": -0.7, "H2": 0.06, "C3": -0.3, "H4": -0.07, "C5": 0.04, "H6": 0.01, "H7": 0.02, "H8": 0.01}, "work_function_eV": {"clean": 4.91, "with_it": 4.4}, "d_band_centre_of_the_bonded_atoms_when_clean_eV": -0.83, "largest_move_of_a_slab_atom_Å": 0.17, "wavenumbers_cm-1": "95i 116 174 201 288 377 380 532 728 847 907 967 1009 1089 1158 1311 1346 1424 1431 2177 2925 2953 2996 3021", "structure_Å": "C1 0.00 0.00 1.44; H2 -0.58 0.50 2.24; C3 1.20 -0.70 1.79; H4 1.08 -1.85 1.61; C5 1.89 -0.54 3.13; H6 1.27 -0.97 3.94; H7 2.05 0.53 3.34; H8 2.86 -1.05 3.14; Al(s) -1.18 0.84 -0.09; Ru(s) -0.31 -1.63 0.09; Ru(s) 1.49 0.73 0.13; Al(s) 2.45 -1.67 -0.08"}}, "run_times": ["a search for a fragment's poses with the learned potential PET-MAD (72 atoms): 276 s on 16 vCPUs (Intel Xeon).", "a search for a step's saddles with the learned potential PET-MAD (72 atoms): 1,043 s on 16 vCPUs (AMD EPYC).", "rev-vdW-DF2 search for a saddle and its ends in our DFT code, with the learned potential PET-MAD choosing the steps, 2 runs (72 atoms): 370 to 465 s each on 16 vCPUs (AMD EPYC, Intel Xeon).", "rev-vdW-DF2 relaxation of a slab in our DFT code (64 atoms): 22 s on 16 vCPUs (AMD EPYC).", "rev-vdW-DF2 single point on a slab in our DFT code, with a search for lower electronic states, 3 runs (64 to 72 atoms): 40 to 566 s each on 16 vCPUs (Intel Xeon).", "r²SCAN+rVV10 single point on a slab in our DFT code, with a search for lower electronic states, 2 runs (64 to 72 atoms): 60 to 133 s each on 16 vCPUs (AMD EPYC).", "optB88-vdW single point on a slab in our DFT code, with a search for lower electronic states, 2 runs (64 to 72 atoms): 61 to 68 s each on 16 vCPUs (Intel Xeon).", "RPBE single point on a slab in our DFT code, with a search for lower electronic states, 2 runs (64 to 72 atoms): 22 to 35 s each on 16 vCPUs (Intel Xeon).", "searches for saddles and their ends with a learned potential, and not DFT (72 atoms): 9 s on one shared H100.", "rev-vdW-DF2 force constants of an adsorbate by finite differences in our DFT code, 2 runs (72 atoms): 228 to 444 s each on 16 vCPUs (AMD EPYC, Intel Xeon)."]}